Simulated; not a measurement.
{"formula": "NaLiCuH3", "space_group": "P2_1/m", "property": "electric field gradients and quadrupole couplings", "method": {"name": "r²SCAN", "program": "dft", "known_error": "In our tests on 74 crystals, 83 quadrupole couplings of various elements lay typically 10% from the measured ones, and within 25% four times in five, though small ones can be far off."}, "notes": ["The gradients are for atoms at rest. Vzz is the tensor's principal value of largest size. A coupling is the size of eQVzz/h, for the isotope's tabulated quadrupole moment Q (Stone, IAEA, INDC(NDS)-0833, 2021). A site's number counts its element's sites in the structure's order.", "Our tests had no ²H.", "The remaining notes are on the crystal's structure and ground state.", "The gap in r²SCAN is typically 20 to 30% too narrow, by our tests."], "caution": "Some of these results are doubtful; see the notes after them.", "structure": {"cell": {"a": 6.425, "b": 3.03, "c": 7.218, "beta": 103.04}, "sites": [["Na", "2e", 0.2026, 0.25, 0.2069], ["Li", "2e", 0.6394, 0.25, 0.1327], ["Cu", "2e", 0.088, 0.25, 0.6231], ["H", "2e", 0.1158, 0.25, 0.8475], ["H", "2e", 0.5656, 0.25, 0.8618], ["H", "2e", 0.8307, 0.25, 0.4682]], "relaxed_in": "r²SCAN", "starting_structure": "a calculated one from the Alexandria database"}, "values": {"sites": {"Na": {"Vzz_1e21_V_per_m2": -1.22, "asymmetry": 0.97, "isotope": "23Na", "quadrupole_coupling_size_MHz": 3.08, "highest_NQR_line_MHz": 1.76}, "Li": {"Vzz_1e21_V_per_m2": 0.068, "asymmetry": 0.1, "isotope": "7Li", "quadrupole_coupling_size_MHz": 0.066, "highest_NQR_line_MHz": 0.033}, "Cu": {"Vzz_1e21_V_per_m2": -7.02, "asymmetry": 0.88, "Vzz_axis": "towards a neighbouring H", "isotope": "63Cu", "quadrupole_coupling_size_MHz": 37.3, "highest_NQR_line_MHz": 20.9}, "H1": {"Vzz_1e21_V_per_m2": 0.74, "asymmetry": 0.07, "isotope": "2H", "quadrupole_coupling_size_MHz": 0.051, "highest_NQR_line_MHz": 0.039}, "H2": {"Vzz_1e21_V_per_m2": -0.088, "asymmetry": 0.06, "isotope": "2H", "quadrupole_coupling_size_MHz": 0.0061, "highest_NQR_line_MHz": 0.0047}, "H3": {"Vzz_1e21_V_per_m2": -0.25, "asymmetry": 0.97, "isotope": "2H", "quadrupole_coupling_size_MHz": 0.017, "highest_NQR_line_MHz": 0.017}}}, "ground_state": {"method": "r²SCAN", "program": "dft", "energy_above_hull_meV_per_atom": 65, "magnetic_order": "none"}, "notes_on_the_results": {"notes": ["By Löwdin's projections, Cu's d orbitals hold 9.83 electrons, and dxy + dx²−y² − (dxz + dyz)/2 − dz² is +0.02, with z along the axis of Vzz. These counts move charge from anions to cations, so they compare only between sites with like neighbours, and to about 0.03 electron. A positive imbalance makes Vzz more positive, but uneven p orbitals, which aren't counted, often outweigh it.", "Where the asymmetry is near 1, Vzz's sign and axis say little."]}, "run_times": {"this_property": ["r²SCAN single point with electric field gradients (12 atoms, 270 k-points): 11 s on 4 vCPUs (Intel Xeon).", "r²SCAN single point (12 atoms, 270 k-points): 14 s on 4 vCPUs (Intel Xeon).", "Together these used 1.7 vCPU-minutes."]}}